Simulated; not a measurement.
{"formula": "Li3MnAsO6", "space_group": "C2", "property": "orbital make-up of the electronic states", "method": {"name": "r²SCAN+U (U = 1.7 eV on Mn), with Löwdin's projections of the states", "program": "our DFT code", "known_error": "In our tests on eleven compounds of Cr to Ni, VASP's U, which acts on other orbitals than our DFT code's, gave the d states 1 to 9 points more of the valence edge, in one made the lowest empty state another band's, and moved the d states' centre up by up to 0.4 eV and the anion's p down by up to 0.6 in the five where those were compared, while another choice of orbitals often changes a share by 10 to 60% of itself."}, "notes": ["Our DFT code projects the states on free atoms' orbitals, made orthogonal by Löwdin's method, and our own script averages over energy, so counts and shares are approximate.", "A shell's centre is the mean energy of the middle 80% of its filled states, over all its element's atoms, and its marks are the means around their 10% and 90% points. Its count includes its share of the bonds, so a formally empty shell has one too.", "What a shell has below the lowest energy that is counted, as in the 2s bands of N, O and F, is left out, so its count can be short.", "Energies are from the valence-band top, and states are counted down to −12 eV, or −17 for As 4s. A shell may have gaps between its marks, so its centre is a mean and needn't be a level. Weight in a distant band can pull a mark far out, and the centre too.", "The U lowers the filled states of the shell that it acts on and raises the empty ones, so these figures depend on its size.", "The shares of the highest filled and the lowest empty state are means over any states that are degenerate with them. Those within 0.3 eV can differ, since a flatter band nearby can outweigh that state.", "The rest of the states lies in shells that aren't named, such as most elements' outer s, or in no orbital, as between the atoms. Most metals' empty p shells aren't projected on, so their neighbours' counts and shares take in part of that weight.", "The remaining notes are on the crystal's structure and ground state.", "In our tests on oxides, the gap in r²SCAN with a U missed measured ones by 0.5 eV on average, and was about as often too wide as too narrow.", "r²SCAN+U can choose the wrong magnetic order, or give one to a crystal that really has none."], "values": {"filled_shells": {"Mn 3d": {"electrons_per_atom": 4.8, "centre_eV": -3.36, "lower_mark_eV": -5.6, "upper_mark_eV": -0.8}, "As 4s": {"electrons_per_atom": 0.7, "centre_eV": -8.7, "lower_mark_eV": -9.0, "upper_mark_eV": -7.2}, "As 4p": {"electrons_per_atom": 1.1, "centre_eV": -5.05, "lower_mark_eV": -5.8, "upper_mark_eV": -2.8}, "O 2p": {"electrons_per_atom": 5.0, "centre_eV": -2.27, "lower_mark_eV": -5.4, "upper_mark_eV": -0.4}}, "shares_within_0.3_eV_of_the_valence_band_top_percent": {"O 2p": 88, "Mn 3d": 10, "the rest": 2}, "shares_within_0.3_eV_of_the_conduction_band_bottom_percent": {"Mn 3d": 51, "O 2p": 42, "As 4p": 1, "the rest": 6}, "shares_of_the_highest_filled_state_percent": {"O 2p": 89, "Mn 3d": 10, "the rest": 1}, "shares_of_the_lowest_empty_state_percent": {"Mn 3d": 51, "O 2p": 41, "As 4p": 1, "the rest": 7}}, "structure": {"cell": {"a": 4.841, "b": 8.598, "c": 5.022, "beta": 106.92}, "sites": [["Li", "2a", 0, 0, 0], ["Li", "2a", 0, 0.3207, 0], ["Li", "2b", 0, 0.1608, 0.5], ["Mn", "2b", 0, 0.8246, 0.5], ["As", "2b", 0, 0.4966, 0.5], ["O", "4c", 0.2122, 0.6543, 0.7074], ["O", "4c", 0.2369, 0.3492, 0.7164], ["O", "4c", 0.2497, 0.4759, 0.2842]], "relaxed_in": "r²SCAN+U (U = 1.7 eV on Mn)", "starting_structure": "a calculated one from the Open Quantum Materials Database"}, "ground_state": {"method": "r²SCAN+U", "program": "our DFT code", "energy_above_hull_meV_per_atom": 60, "magnetic_order": "antiferromagnetic"}, "run_times": {"this_property": ["Our DFT code, r²SCAN+U single point with density of states (22 atoms, 96 k-points, 972-point k-mesh for the density of states, spin-polarised): 4.0 min on 16 vCPUs (Intel Xeon)."]}}